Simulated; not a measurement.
{"formula": "BaTe4O9", "space_group": "C2/c", "property": "relaxed structure and ground state", "method": {"name": "B3LYP", "program": "dft", "in_general": "The crystal is relaxed with density functional theory in a plane-wave PAW code, using B3LYP, a hybrid functional that was fitted to molecules, with a fifth of exact exchange, with spin. DFT starts from a learned potential's guess (PET-MAD or PET-OMat) where that lies near the starting structure, and from the starting structure too where the guess goes far. A few collinear magnetic orders are tried wherever a moment survives, and the relaxation keeps the starting symmetry unless such an order lowers it. All this is at 0 K, for perfectly ordered crystals, without zero-point energy, spin–orbit coupling, a Hubbard U or long-range dispersion forces. Here r²SCAN relaxes each crystal first and searches its magnetic orders. B3LYP then relaxes it again on a coarser k-mesh, and its energy is corrected to the usual mesh by the change that r²SCAN shows between the two. In HSE06, where we tested it, that leaves an error of about 2 meV per atom in an insulator, and up to 20 in a metal. Where both functionals give a crystal no moments and a gap of over 0.15 eV, and r²SCAN shows that the coarser mesh displaces its structure, that is corrected in the same way."}, "values": {"volume_Å3_per_atom": 18.55, "density_g_per_cm3": 5.06, "formation_energy_eV_per_atom": -1.358, "band_gap_eV": 4.71, "least_direct_gap_eV": 4.91, "magnetic_order": "none"}, "structure": {"cell": {"a": 20.579, "b": 4.637, "c": 23.642, "beta": 112.96}, "sites": [["Ba", "8f", 0.2072, 0.2169, 0.1581], ["Te", "8f", 0.0466, 0.3186, 0.6548], ["Te", "8f", 0.0814, 0.3626, 0.5046], ["Te", "8f", 0.119, 0.1739, 0.282], ["Te", "8f", 0.1962, 0.0287, 0.4496], ["O", "8f", 0.0031, 0.5168, 0.0572], ["O", "8f", 0.0656, 0.2961, 0.1833], ["O", "8f", 0.0965, 0.2034, 0.7468], ["O", "8f", 0.116, 0.2719, 0.436], ["O", "8f", 0.1272, 0.2624, 0.6399], ["O", "8f", 0.1329, 0.3075, 0.0319], ["O", "8f", 0.1702, 0.0499, 0.8617], ["O", "8f", 0.2049, 0.2351, 0.2762], ["O", "8f", 0.2398, 0.1803, 0.5502]], "relaxed_in": "B3LYP", "starting_structure": "a measured one from the Crystallography Open Database", "before_relaxation": {"space_group": "C2/c", "cell": {"a": 19.535, "b": 4.51, "c": 23.302, "beta": 112.96}, "sites": [["Ba", "8f", 0.2089, 0.2107, 0.1594], ["Te", "8f", 0.0375, 0.3275, 0.6524], ["Te", "8f", 0.0836, 0.3452, 0.5083], ["Te", "8f", 0.1106, 0.1676, 0.2807], ["Te", "8f", 0.1973, 0.0111, 0.4479], ["O", "8f", 0.006, 0.4947, 0.0564], ["O", "8f", 0.0568, 0.2752, 0.182], ["O", "8f", 0.0871, 0.2217, 0.7457], ["O", "8f", 0.112, 0.2554, 0.4341], ["O", "8f", 0.125, 0.2687, 0.6415], ["O", "8f", 0.1365, 0.3125, 0.0308], ["O", "8f", 0.1646, 0.0807, 0.8602], ["O", "8f", 0.2016, 0.2295, 0.2758], ["O", "8f", 0.2388, 0.1763, 0.5533]]}}, "measured": ["Measured at an unlisted temperature: a = 19.535 Å, b = 4.510 Å, c = 23.302 Å and β = 112.96° (Johnston and Harrison, Journal of the American Chemical Society, 2002; COD 4114761). The relaxed volume is 9.9% larger. In the measured cell, the relaxed fractional coordinates put every atom within 0.20 Å of its measured place."], "notes_on_the_results": {"notes": ["Relaxed BaTe₄O₉: space group C2/c, 56 atoms in the primitive cell, 18.55 Å³ per atom, 5.06 g/cm³", "Neighbours: Ba has 9 O at 2.70 to 3.42 Å [1 more O at 3.80 Å]. Te1 and Te3 have 4 O at 1.84 to 2.26 Å. Te2 has 4 O (3 at 1.83 to 2.05 and 1 at 2.45 Å). Te4 has 4 O (3 at 1.88 to 1.97 and 1 at 2.30 Å). O1 has 3 Te (1 at 1.92, 1 at 2.26 and 1 at 2.45 Å). O2 and O9 have 2 Te (1 at 1.88 to 1.90 and 1 at 2.23 to 2.30 Å) (102 to 124° apart) and 1 Ba at 3.21 to 3.42 Å. O3 and O4 have 2 Te at 1.91 to 2.08 Å (122 to 129° apart). O5 has 1 Te at 1.84 Å and 2 Ba at 2.70 and 2.86 Å. O6 has 1 Te at 1.83 Å and 1 Ba at 2.80 Å. O7 has 2 Te at 1.97 and 2.05 Å (135° apart) and 1 Ba at 2.95 Å. O8 has 1 Te at 1.85 Å and 3 Ba (1 at 2.81, 1 at 2.91 and 1 at 3.04 Å).", "Formation energy: −1.358 eV per atom, from bcc Ba (space group Im-3m), trigonal Te (space group P3_121) and O₂ molecules.", "Magnetism: no moments.", "r²SCAN had relaxed the crystal to 17.14 Å³ per atom.", "Band gap (B3LYP): 4.71 eV, indirect, from a point near k = (0.06, 0.51, −0.03) to a point near k = (0.78, 0.08, −0.69). The least direct gap is 4.91 eV, at a point near k = (0, 0.45, 0). On this structure r²SCAN's gap is 3.52 eV, and its least direct gap is 3.72 eV. Here k is in the reciprocal axes of the conventional cell."]}, "run_times": {"this_calculation": ["The learned potential PET-MAD, first guess at the structure, which DFT may not use (56 atoms): 16 s on 4 vCPUs (AMD EPYC).", "r²SCAN single point, 3 runs (56 atoms): from 47 s (12 k-points, spin-polarised) to 47 s (45 k-points) on 16 vCPUs, summing to 2.4 min.", "r²SCAN single point (56 atoms, 5 k-points): 21 s on 4 vCPUs (AMD EPYC).", "r²SCAN relaxation (56 atoms, 12 k-points, 9 steps): 34 s on 16 vCPUs (AMD EPYC).", "B3LYP relaxation (56 atoms, 5 k-points, 11 steps): 2.1 min on 32 vCPUs (AMD EPYC).", "r²SCAN single point with band energies, 4 runs (56 atoms, 12 k-points): from 35 s (bands at 15 k-points) to 81 s (bands at 75 k-points) on 16 vCPUs, summing to 4.0 min.", "B3LYP single point with band energies (56 atoms, 12 k-points, bands at 3 k-points): 2.4 min on 32 vCPUs (AMD EPYC).", "Together these used 4.3 vCPU-hours."]}}